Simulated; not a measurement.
{"formula": "CdS", "space_group": "P6_3mc", "property": "electronic permittivity and Born charges", "method": {"name": "HSE06 perturbation theory, with the ions held, on the structure from r²SCAN+rVV10", "program": "dft", "known_error": "In our tests of HSE06 on 19 crystals without moments, the electronic permittivity was typically 2% from the measured one, and at worst 35% too low."}, "notes": ["The indices and the reflectance, at normal incidence, hold well below the gap and above the vibrations, and the polarisability is by Clausius and Mossotti's relation. A single permittivity is a mean over directions, and the single index and the reflectance follow from the mean electronic permittivity. The principal indices are listed lowest first, and the birefringence is their spread.", "Tensors have x along a and y in the plane of a and b, and a Born tensor is that of the atom at its site's listed position, with a row for each direction of the field. An element's sites are numbered in the structure's order.", "The structure's stability wasn't tested in HSE06.", "The remaining notes are on the crystal's structure and ground state.", "A crystal with this formula and space group has been made, but this one began from another, predicted structure, and needn't have the same arrangement of atoms.", "The gap in r²SCAN+rVV10 is typically 20 to 30% too narrow, by our tests."], "values": {"electronic_permittivity": 5.14, "refractive_index": 2.27, "principal_refractive_indices": [2.265, 2.265, 2.269], "birefringence": 0.004, "reflectance_below_the_gap": 0.15, "electronic_polarisability_Å3_per_formula_unit": 6.93, "electronic_permittivity_tensor": [[5.13, 0, 0], [0, 5.13, 0], [0, 0, 5.15]], "born_charges_e": [{"site": "Cd1", "mean": 2.15, "tensor": [[2.16, 0, 0], [0, 2.16, 0], [0, 0, 2.13]]}, {"site": "Cd2", "mean": 2.16, "tensor": [[2.15, 0, 0], [0, 2.15, 0], [0, 0, 2.17]]}, {"site": "Cd3", "mean": 2.17, "tensor": [[2.18, 0, 0], [0, 2.18, 0], [0, 0, 2.14]]}, {"site": "S1", "mean": -2.15, "tensor": [[-2.16, 0, 0], [0, -2.16, 0], [0, 0, -2.15]]}, {"site": "S2", "mean": -2.16, "tensor": [[-2.18, 0, 0], [0, -2.18, 0], [0, 0, -2.13]]}, {"site": "S3", "mean": -2.16}]}, "measured": ["Measured on CdS (wurtzite, P63mc): electronic permittivity 5.4.", "Measured on CdS (hexagonal, P63mc): electronic permittivity 5.3 (298 K).", "Measured on CdS (phase not stated): refractive index 2.5 (average index, visible).", "Measured on CdS (wurtzite, P63mc): refractive index 2.529.", "Measured on CdS (greenockite, P63mc): refractive index 2.506 (at 589 nm, anisotropic crystal).", "Measured on CdS (hexagonal, P63mc): size of the birefringence 0.023 (at 589 nm)."], "structure": {"cell": {"a": 4.139, "c": 20.245}, "sites": [["Cd", "2a", 0, 0, 0], ["Cd", "2b", "1/3", "2/3", 0.1665], ["Cd", "2b", "1/3", "2/3", 0.8332], ["S", "2a", 0, 0, 0.1252], ["S", "2b", "1/3", "2/3", 0.2917], ["S", "2b", "1/3", "2/3", 0.9584]], "relaxed_in": "r²SCAN+rVV10", "starting_structure": "a calculated one from the Alexandria database"}, "ground_state": {"method": "r²SCAN+rVV10", "program": "dft", "energy_above_hull_meV_per_atom": 0, "magnetic_order": "none"}, "notes_on_the_results": {"notes": ["The DFT code puts the error of ε∞ from its k-points at 0.088, or 1.7% of its mean, which is within the 5% that we allow."]}, "run_times": {"this_property": ["HSE06 single point (12 atoms, 25 k-points): 30 s on 16 vCPUs (AMD EPYC).", "HSE06 DFPT permittivity and Born charges with their ground state (12 atoms, 25 k-points, 200-point k-mesh for the field's response in a reduced basis, 9-point k-mesh for the exact exchange in that response): 21 min on 32 vCPUs (Intel Xeon).", "Together these used 11 vCPU-hours."]}}